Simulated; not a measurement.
{"material": "amorphous Hf₅₀Zr₂₇Si₂₃ oxide", "family": "amorphous high-κ oxides", "design": {"base": "Hf", "second": "Zr", "second_percent": 27, "third": "Si", "third_percent": 23, "fourth": null, "fourth_percent": 0, "nitrogen": 0}, "nominal_atomic_percent": {"Hf": 16.67, "O": 66.67, "Si": 7.67, "Zr": 9.0}, "method": "One cell of this glass, which learned potentials quenched from the melt and DFT then relaxed. One cell's values scatter about the glass's. Springs kept the hot anions from pairing. So fast a quench leaves more disorder than a real glass has, and the composition may really crystallise or unmix. VASP then calculated the cells in r²SCAN+rVV10 at one k-point, without spin. A cell counts as relaxed if no force is over 0.15 eV/Å. A learned potential proposes how the ions follow a strain or a field, and directions in which it slides are pinned. That can leave one cell's modulus a fifth too high. The moduli are Voigt's averages, an upper bound. Neighbours are counted within 1.32 times the cation's usual distance to its three nearest anions, and their means are over the cations. The mean bond length averages each kind of bond's median. The formation energy is from the elements' crystals and molecules, whose runs had their own cutoff and k-meshes, with no correction. The electrons' responses are plain r²SCAN's. The spectrum is of independent electrons on a finer mesh, with the empty bands raised by HSE06's shift. Tauc's line is fitted where α is 30,000 to 200,000 per cm, and no gap is given where it ends well below the cells' lowest transitions. The index is at 633 nm, from ε∞ in a finite field, with that spectrum's dispersion.", "check_against_measurements": {"summary": "Against measurements on dense films and bulk glasses of oxides and oxynitrides, this method's mean error, and its root-mean-square error in a change, were: density 1% low and 5% (45 cases); Young's modulus 18% low and 21% (29 cases); index 1% high and 3% (34 cases); dielectric constant κ 3% low and 37% (76 cases); Tauc gap 13% low and 23% (31 cases, and 1 with no value). Over amorphous materials of all sorts, they were 1% high and 2% for 50 bond lengths, and 1% high and 13% for 53 coordination numbers. No formation energy or thermal conductivity was compared.", "properties": {"density": {"bar": "met", "least_change_taken_as_resolved": "12%"}, "Young's modulus": {"bar": "missed, with an error in a change of 21% (23% among films), against a bar of 11% and 64% for predicting no change", "least_change_taken_as_resolved": "26%"}, "refractive index": {"bar": "missed, with an error in a change of 4.1% among films, against a bar of 3.5% and 19% for predicting no change", "least_change_taken_as_resolved": "7%"}, "dielectric constant κ": {"bar": "missed, with an error in a change of 37% (45% among films), against a bar of 15% and 90% for predicting no change", "least_change_taken_as_resolved": "57%"}, "Tauc gap": {"bar": "missed, with an error in a change of 23%, against a bar of 9% and 39% for predicting no change", "least_change_taken_as_resolved": "26%"}, "mean bond length": {"bar": "missed, with an error in a change of 2.7% among films, against a bar of 2% and 22% for predicting no change", "least_change_taken_as_resolved": "4%"}, "mean coordination number": {"bar": "missed, with an error in a change of 13% (15% among films), against a bar of 10% and 69% for predicting no change", "least_change_taken_as_resolved": "17%"}}}, "atoms_in_the_cell": {"Hf": 17, "O": 68, "Si": 8, "Zr": 9}, "density_g_per_cm3": 6.371, "youngs_modulus_gpa": 96.1, "mean_coordination": 5.618, "mean_bond_length_angstrom": 2.023, "formation_energy_ev_per_atom": -3.48, "static_dielectric_constant": 13.924, "refractive_index": 1.939, "tauc_gap_ev": 5.468, "bulk_modulus_gpa": 89.685, "shear_modulus_gpa": 36.363, "electronic_dielectric_constant": 3.659, "hse06_gap_between_levels_at_gamma_ev": 5.528, "failures": [], "structure_from_the_learned_potential": {"cubic_cell_side_angstrom": 11.065, "positions_angstrom": {"Hf": [[2.541, 7.419, 4.987], [10.6, 7.798, 7.366], [5.523, 5.758, 2.396], [7.989, 6.47, 11.031], [5.645, 4.067, 5.57], [9.908, 0.452, 4.201], [8.056, 6.408, 4.755], [7.831, 8.844, 2.481], [0.541, 6.395, 10.216], [2.389, 6.431, 1.533], [2.019, 4.948, 7.253], [5.61, 8.373, 10.681], [1.14, 10.355, 6.125], [2.187, 0.181, 3.363], [9.145, 3.645, 10.954], [10.766, 6.156, 2.907], [4.64, 9.128, 3.263]], "O": [[8.443, 10.875, 5.364], [9.653, 5.567, 10.307], [5.113, 2.968, 10.51], [7.684, 1.0, 8.273], [10.675, 9.898, 7.332], [11.025, 1.061, 5.855], [0.764, 8.331, 9.183], [4.688, 2.672, 4.315], [5.979, 6.665, 0.555], [5.757, 0.134, 6.002], [9.382, 5.082, 4.12], [10.668, 2.391, 0.04], [4.266, 5.209, 3.914], [6.851, 9.744, 9.386], [6.811, 3.113, 6.858], [0.174, 6.884, 1.112], [10.18, 4.342, 1.812], [2.876, 9.417, 4.304], [3.849, 9.404, 10.438], [1.684, 10.82, 10.628], [2.146, 2.262, 3.311], [1.551, 4.753, 2.709], [4.253, 9.213, 7.289], [1.43, 7.2, 3.286], [5.617, 2.205, 1.864], [9.259, 7.557, 3.34], [4.038, 7.385, 2.349], [2.814, 10.018, 1.807], [6.737, 7.17, 3.26], [3.933, 5.071, 1.219], [0.471, 6.044, 8.12], [1.41, 4.83, 0.1], [8.955, 10.569, 2.54], [9.263, 7.06, 6.145], [5.078, 0.622, 8.686], [8.133, 3.352, 9.284], [1.074, 8.28, 6.056], [9.558, 2.302, 3.789], [4.397, 0.248, 3.307], [0.207, 1.325, 8.418], [0.93, 3.325, 6.815], [8.362, 8.188, 0.704], [6.674, 0.847, 10.769], [9.791, 10.693, 10.494], [7.075, 7.276, 9.435], [4.19, 0.627, 0.396], [4.688, 7.463, 9.039], [4.592, 7.799, 5.0], [3.019, 4.593, 8.87], [9.391, 2.69, 7.083], [6.41, 5.902, 6.054], [5.921, 9.244, 1.507], [0.327, 0.935, 2.19], [0.516, 10.366, 4.164], [7.698, 4.822, 1.132], [3.756, 4.075, 6.254], [6.806, 4.526, 3.794], [3.073, 6.893, 7.088], [2.441, 7.138, 10.679], [6.816, 1.234, 3.908], [8.407, 2.277, 1.244], [6.95, 8.466, 7.079], [6.547, 9.664, 4.03], [2.428, 2.492, 0.468], [1.756, 5.48, 5.249], [2.197, 10.3, 7.966], [9.199, 8.381, 8.711], [2.673, 0.577, 5.602]], "Si": [[7.642, 8.513, 8.511], [5.401, 1.676, 0.33], [10.926, 2.152, 7.081], [6.915, 10.989, 4.926], [3.077, 10.55, 0.289], [6.565, 0.343, 9.224], [7.978, 2.576, 7.866], [5.325, 1.57, 3.325]], "Zr": [[0.965, 3.014, 1.598], [2.788, 3.935, 4.316], [9.748, 0.722, 0.999], [3.38, 3.967, 10.66], [5.206, 7.416, 6.907], [0.249, 10.566, 9.225], [2.868, 8.383, 8.807], [4.082, 0.056, 7.037], [8.468, 3.62, 2.884]]}}, "structure_relaxed_by_dft": {"cubic_cell_side_angstrom": 11.044, "positions_angstrom": {"Hf": [[2.572, 7.379, 4.959], [10.591, 7.758, 7.329], [5.5, 5.754, 2.394], [7.943, 6.433, 10.987], [5.614, 4.075, 5.564], [9.902, 0.452, 4.198], [8.016, 6.392, 4.739], [7.824, 8.827, 2.472], [0.521, 6.399, 10.204], [2.373, 6.438, 1.534], [2.012, 4.943, 7.237], [5.622, 8.373, 10.667], [1.155, 10.296, 6.093], [2.18, 0.177, 3.352], [9.13, 3.632, 10.939], [10.746, 6.128, 2.912], [4.651, 9.112, 3.272]], "O": [[8.446, 10.869, 5.382], [9.632, 5.556, 10.296], [5.13, 2.989, 10.498], [7.687, 1.003, 8.251], [10.653, 9.857, 7.292], [11.019, 1.044, 5.845], [0.761, 8.307, 9.154], [4.666, 2.695, 4.287], [5.945, 6.639, 0.542], [5.742, 0.13, 6.006], [9.344, 5.069, 4.102], [10.65, 2.375, 0.03], [4.234, 5.245, 3.936], [6.858, 9.731, 9.363], [6.785, 3.111, 6.841], [0.164, 6.87, 1.122], [10.156, 4.323, 1.802], [2.864, 9.38, 4.302], [3.863, 9.4, 10.414], [1.674, 10.785, 10.602], [2.13, 2.259, 3.298], [1.53, 4.751, 2.697], [4.256, 9.208, 7.302], [1.424, 7.187, 3.281], [5.625, 2.198, 1.868], [9.224, 7.537, 3.331], [4.025, 7.377, 2.363], [2.82, 9.999, 1.803], [6.703, 7.174, 3.255], [3.911, 5.061, 1.246], [0.463, 6.016, 8.114], [1.42, 4.845, 0.09], [8.945, 10.541, 2.542], [9.239, 7.039, 6.119], [5.077, 0.635, 8.685], [8.11, 3.361, 9.262], [1.088, 8.228, 6.036], [9.563, 2.299, 3.764], [4.393, 0.246, 3.31], [0.168, 1.31, 8.417], [0.937, 3.304, 6.818], [8.287, 8.166, 0.67], [6.673, 0.84, 10.758], [9.754, 10.648, 10.474], [7.06, 7.263, 9.387], [4.178, 0.645, 0.394], [4.674, 7.442, 9.038], [4.617, 7.804, 5.005], [3.04, 4.58, 8.836], [9.373, 2.701, 7.051], [6.393, 5.89, 6.062], [5.905, 9.224, 1.511], [0.339, 0.918, 2.183], [0.511, 10.326, 4.146], [7.678, 4.804, 1.146], [3.725, 4.056, 6.237], [6.773, 4.531, 3.795], [3.078, 6.871, 7.06], [2.435, 7.153, 10.662], [6.806, 1.252, 3.932], [8.393, 2.262, 1.24], [6.956, 8.471, 7.047], [6.563, 9.66, 4.019], [2.431, 2.496, 0.462], [1.717, 5.462, 5.236], [2.186, 10.284, 7.944], [9.207, 8.351, 8.698], [2.67, 0.56, 5.566]], "Si": [[7.651, 8.505, 8.481], [5.401, 1.682, 0.33], [10.901, 2.137, 7.068], [6.915, 10.973, 4.942], [3.074, 10.537, 0.284], [6.57, 0.347, 9.206], [7.962, 2.582, 7.841], [5.316, 1.572, 3.329]], "Zr": [[0.956, 3.003, 1.583], [2.764, 3.928, 4.302], [9.733, 0.703, 1.0], [3.387, 3.976, 10.636], [5.209, 7.415, 6.919], [0.228, 10.519, 9.196], [2.871, 8.37, 8.802], [4.062, 0.08, 7.04], [8.435, 3.6, 2.883]]}}, "run_times": ["melt and quench on the learned potential PET-MAD-S 1.6 (with VASP's single points, to correct its pressure), 6 runs (99 to 102 atoms): 3,841 to 9,156 s each on 4 vCPUs (AMD EPYC, Intel Xeon).", "r²SCAN+rVV10 relaxation in VASP, 6 runs (99 to 102 atoms): 316 to 566 s each on 16 vCPUs (AMD EPYC, Intel Xeon).", "r²SCAN response to a field in VASP, 4 runs (99 to 102 atoms): 726 to 2,453 s each on 16 vCPUs (AMD EPYC).", "r²SCAN+rVV10 force constants in VASP, 4 runs (99 to 102 atoms): 542 to 671 s each on 16 vCPUs (AMD EPYC, Intel Xeon).", "r²SCAN+rVV10 elastic constants in VASP, 6 runs (99 to 102 atoms): 712 to 1,953 s each on 16 vCPUs (AMD EPYC, Intel Xeon).", "HSE06 levels in VASP, 4 runs (99 to 102 atoms): 176 to 293 s each on 16 vCPUs (AMD EPYC, Intel Xeon).", "r²SCAN optical spectrum in VASP, 4 runs (99 to 102 atoms): 448 to 1,290 s each on 16 vCPUs (AMD EPYC)."]}